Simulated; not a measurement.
{"formula": "BaCuCoF6", "space_group": "C2", "property": "phonon spectrum", "method": {"name": "harmonic phonons by finite displacements in r²SCAN+U", "program": "Our DFT code for the forces and phonopy 4.13 for the interpolation, with our own scripts for the force constants and sums", "known_error": "In our tests of r²SCAN, 11 of 136 crystals with a measured structure had an imaginary mode, and in 7 crystals whose lowest mode was at 20i to 73i cm⁻¹, VASP's lay within 9 cm⁻¹ of it."}, "notes": ["The force constants are from frozen waves at 6 distinct wavevectors, on a superlattice that is at least 10 Å across.", "The LO–TO splitting is from Born charges and ε∞ found by perturbation theory in our DFT code with PBEsol+U, on the crystal as relaxed in PBEsol+U, with a U of 3.32 eV on Co and 7 eV on Cu, so the longitudinal modes and the highest frequency are less sure than the rest.", "The optical frequencies at Γ are without the shift of the longitudinal modes.", "The zone's boundary is listed only where a wave doubles the cell.", "The dispersion's lines are in the reciprocal axes of the conventional cell, and run from Γ up to the wave that doubles the primitive cell. A point with * is interpolated, which is least sure for the lowest branches, and can make a real mode imaginary. At ζ = 0 the longitudinal modes have their shift for that direction.", "A negative frequency is an imaginary one.", "Wavevectors q are in the reciprocal axes of the conventional cell. After ≡ comes the shortest equivalent one.", "The remaining notes are on the crystal's structure and ground state.", "r²SCAN+U can choose the wrong magnetic order, or give one to a crystal that really has none."], "caution": "Some of these results are doubtful; see the notes after them.", "structure": {"cell": {"a": 5.585, "b": 8.995, "c": 5.589, "beta": 92.92}, "sites": [["Ba", "2a", 0, 0, 0], ["Cu", "2b", 0, 0.6809, 0.5], ["Co", "2b", 0, 0.3393, 0.5], ["F", "4c", 0.138, 0.5218, 0.688], ["F", "4c", 0.1752, 0.2085, 0.7382], ["F", "4c", 0.1843, 0.8271, 0.6789]], "relaxed_in": "r²SCAN+U (U = 2.3 eV on Co)", "starting_structure": "a calculated one from the Alexandria database"}, "values": {"has_imaginary_modes": true, "most_imaginary_frequency_cm-1": -38, "most_imaginary_at": "q = (1, 0, 1/2) ≡ (0, 1, 1/2)", "highest_frequency_cm-1": 511, "optical_frequencies_at_gamma_cm-1": [72, 90, 95, 106, 107, 144, 158, 165, 177, 198, 200, 210, 242, 251, 275, 291, 306, 349, 362, 390, 421, 446, 446, 474], "highest_longitudinal_frequency_at_gamma_cm-1": 511, "frequencies_at_zone_boundary_cm-1": {"q = (1, 0, 1/2) ≡ (0, 1, 1/2)": [-38, 58, 77, 79, 90, 106, 106, 127, 129, 149, 171, 174, 182, 200, 209, 239, 248, 291, 294, 335, 368, 374, 410, 417, 446, 458, 478], "q = (1, 0, 0) ≡ (0, 1, 0)": [-19, 45, 58, 82, 88, 107, 116, 127, 141, 164, 164, 174, 184, 188, 217, 233, 245, 280, 314, 316, 351, 389, 390, 417, 443, 466, 504], "q = (1/2, 1/2, 1/2)": [14, 46, 64, 77, 79, 101, 116, 132, 141, 146, 163, 179, 195, 212, 216, 234, 256, 274, 310, 337, 347, 376, 399, 416, 450, 456, 482], "q = (1/2, 1/2, 0)": [20, 37, 77, 83, 90, 105, 112, 130, 143, 156, 164, 179, 182, 210, 222, 230, 252, 281, 295, 334, 352, 375, 404, 431, 448, 463, 479], "q = (0, 0, 1/2)": [59, 63, 75, 79, 80, 88, 96, 129, 144, 153, 173, 190, 194, 195, 209, 244, 254, 270, 297, 313, 360, 365, 411, 422, 445, 473, 495]}, "dispersion_cm-1": {"(ζ, 0, 0)": {"ζ = 0": [0, 0, 0, 73, 90, 97, 106, 113, 146, 158, 173, 197, 198, 206, 210, 242, 260, 288, 291, 308, 360, 362, 416, 421, 446, 474, 482], "ζ = 1/2*": [27, 48, 57, 80, 89, 103, 109, 133, 149, 157, 163, 176, 188, 203, 227, 235, 250, 281, 294, 333, 354, 374, 405, 420, 455, 465, 477], "ζ = 1": [-19, 45, 58, 82, 88, 107, 116, 127, 141, 164, 164, 174, 184, 188, 217, 233, 245, 280, 314, 316, 351, 389, 390, 417, 443, 466, 504]}, "(0, ζ, 0)": {"ζ = 0": [0, 0, 0, 72, 95, 105, 107, 120, 144, 165, 165, 177, 199, 200, 213, 242, 251, 275, 296, 306, 349, 390, 403, 428, 446, 461, 510], "ζ = 1/2*": [-14, 45, 73, 75, 81, 97, 115, 116, 129, 164, 170, 185, 190, 193, 217, 236, 248, 277, 303, 311, 351, 389, 401, 421, 444, 463, 508], "ζ = 3/4*": [-21, 55, 67, 68, 87, 113, 113, 126, 126, 164, 166, 183, 184, 189, 218, 233, 245, 279, 310, 315, 351, 389, 395, 418, 443, 465, 505], "ζ = 1": [-19, 45, 58, 82, 88, 107, 116, 127, 141, 164, 164, 174, 184, 188, 217, 233, 245, 280, 314, 316, 351, 389, 390, 417, 443, 466, 504]}, "(0, 0, ζ)": {"ζ = 0": [0, 0, 0, 90, 94, 96, 106, 107, 144, 158, 169, 186, 198, 210, 214, 242, 256, 275, 291, 307, 361, 362, 415, 421, 446, 474, 496], "ζ = 1/4*": [36, 38, 58, 85, 91, 98, 100, 109, 144, 156, 171, 190, 196, 204, 211, 243, 255, 272, 294, 310, 359, 365, 413, 422, 445, 473, 496], "ζ = 1/2": [59, 63, 75, 79, 80, 88, 96, 129, 144, 153, 173, 190, 194, 195, 209, 244, 254, 270, 297, 313, 360, 365, 411, 422, 445, 473, 495]}}, "density_of_states": {"bin_width_cm-1": 40, "percent_of_modes": [3, 11, 13, 10, 13, 9, 6, 6, 6, 5, 7, 8, 3], "percent_imaginary": 0.3}, "mean_frequency_cm-1": null, "zero_point_energy_meV_per_atom": null, "vibrational_entropy_J_per_K_mol_atoms": null, "isochoric_heat_capacity_J_per_K_mol_atoms": null}, "ground_state": {"method": "r²SCAN+U", "program": "our DFT code", "energy_above_hull_meV_per_atom": 41, "magnetic_order": "antiferromagnetic"}, "notes_on_the_results": {"notes": ["There are imaginary modes at 2 of the 6 wavevectors that were calculated. The lowest calculated mode is 38i cm⁻¹ at q = (1, 0, 1/2) ≡ (0, 1, 1/2). It has 43% of its kinetic energy on F and 40% on Ba. F moves furthest. So the crystal would distort at 0 K, unless zero-point motion prevents it. Heat can make such a structure stable, which harmonic phonons can't show.", "The sums over the modes don't count as values, since they need every mode to be real. With every imaginary mode, which is 0.3% of all, taken as a real one of the same size, the sums over the zone give a mean frequency of 231 cm⁻¹, a zero-point energy of 43.0 meV per atom, and at 298 K an entropy of 29.5 and a heat capacity of 22.0 J/(K·mol of atoms). The lowest gap in the spectrum runs from 431 to 442 cm⁻¹.", "The forces are those of its calculated antiferromagnetic order at 0 K.", "The remaining notes are on the crystal's structure and ground state.", "The crystal has moments on Cu, which has no U, and in our tests on such compounds the gap in r²SCAN+U was typically a third of HSE06's."]}, "run_times": {"this_property": ["Our DFT code, r²SCAN+U single point, 131 runs (spin-polarised): from 24 s (18 atoms, 96 k-points) to 1.7 min (36 atoms, 48 k-points) on 16 vCPUs, summing to 2.0 h.", "Our DFT code, PBEsol+U single point, 4 runs (18 atoms, spin-polarised): from 13 s (24 k-points, light settings) to 20 s (32 k-points) on 4 vCPUs (AMD EPYC), summing to 62 s.", "Our DFT code, PBEsol+U single point (18 atoms, 147 k-points, spin-polarised): 19 s on 16 vCPUs (AMD EPYC).", "Our DFT code, PBEsol+U search for the lowest filling of the orbitals, 2 runs (18 atoms, 12 k-points, spin-polarised, light settings): 11 s to 1.8 min each on 4 vCPUs (AMD EPYC).", "Our DFT code, PBEsol+U relaxation (18 atoms, 32 k-points, spin-polarised, 6 steps): 15 s on 16 vCPUs (AMD EPYC).", "Our DFT code, PBEsol+U single point with band energies, 2 runs (18 atoms, 147 k-points, spin-polarised): 30 s (bands at 46 k-points) and 43 s (bands at 90 k-points) on 16 vCPUs (AMD EPYC).", "Our DFT code, PBEsol+U DFPT permittivity and Born charges with their ground state (18 atoms, 72 k-points, 192-point k-mesh for the field's response in a reduced basis, spin-polarised): 8.1 min on 16 vCPUs (AMD EPYC).", "phonopy, phonon spectrum and thermal properties from given force constants (9 atoms): 3 s on 4 vCPUs (AMD EPYC).", "phonopy, phonon density of states from given force constants (9 atoms): 2 s on 4 vCPUs (AMD EPYC).", "phonopy, phonon dispersion from given force constants (9 atoms): 1 s on 4 vCPUs (AMD EPYC).", "Together these used 35 vCPU-hours."]}}